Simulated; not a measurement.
{"formula": "Fe2IrPd", "space_group": "Pmmm", "property": "orbital make-up of the electronic states", "method": {"name": "r²SCAN, with Löwdin's projections of the states", "program": "our DFT code", "known_error": "In our tests on 61 crystals, our DFT code and VASP agreed within 0.05 eV on a centre and 1 point on a share nine times in ten, but another choice of orbitals often changes a share by 10 to 60% of itself, and typically moves a centre by 0.1 eV, or by 0.3 for an early metal's d and 0.7 for a metal's p."}, "notes": ["Our DFT code projects the states on free atoms' orbitals, made orthogonal by Löwdin's method, and our own script averages over energy, so counts and shares are approximate.", "A shell's centre is the mean energy of the middle 80% of its filled states, over all its element's atoms, and its marks are the means around their 10% and 90% points. Its count includes its share of the bonds, so a formally empty shell has one too.", "Energies are from the Fermi level, and states are counted down to −12 eV. A shell may have gaps between its marks, so its centre is a mean and needn't be a level. Weight in a distant band can pull a mark far out, and the centre too.", "Densities of states are of both spins, and are converged to about 5%, except beside narrow peaks and in dips. Those at the Fermi level are averaged over about 0.1 eV, so beside a steep edge they take in its tail.", "The rest of the states lies in shells that aren't named, such as most elements' outer s, or in no orbital, as between the atoms. Most metals' empty p shells aren't projected on, so their neighbours' counts and shares take in part of that weight.", "These states are calculated without spin–orbit coupling, which would split Ir 5d.", "The remaining notes are on the crystal's structure and ground state.", "r²SCAN puts the magnetic metals Cr, Fe and Co too low in energy beside many of their compounds, so one that has been made can seem unstable, most of all where that element is among its competing phases.", "r²SCAN can give a metal moments that are too large, or that the real one lacks, and can choose the wrong order."], "values": {"filled_shells": {"Fe 3d": {"electrons_per_atom": 6.5, "centre_eV": -3.74, "lower_mark_eV": -5.7, "upper_mark_eV": -1.2}, "Ir 5d": {"electrons_per_atom": 8.1, "centre_eV": -3.44, "lower_mark_eV": -5.9, "upper_mark_eV": -1.2}, "Pd 4d": {"electrons_per_atom": 9.3, "centre_eV": -3.64, "lower_mark_eV": -5.6, "upper_mark_eV": -1.7}}, "states_at_the_fermi_level_per_eV_per_atom": 0.56, "mean_states_per_eV_per_atom_in_ranges_from_the_fermi_level": {"−1.5 to 0 eV": 0.76, "−0.3 to 0 eV": 0.48, "0 to 0.3 eV": 0.54, "0 to 1.5 eV": 1.21}, "shares_at_the_fermi_level_percent": {"Fe 3d": 57, "Ir 5d": 16, "Pd 4d": 10, "the rest": 16}, "states_at_the_fermi_level_per_eV_per_atom_of_its_element": {"Fe 3d": 0.63, "Ir 5d": 0.37, "Pd 4d": 0.23}}, "structure": {"cell": {"a": 2.806, "b": 3.44, "c": 5.619}, "sites": [["Fe", "2q", 0, 0, 0.2393], ["Ir", "1f", 0.5, 0.5, 0], ["Pd", "1h", 0.5, 0.5, 0.5]], "relaxed_in": "r²SCAN", "starting_structure": "a calculated one from the Alexandria database"}, "ground_state": {"method": "r²SCAN", "program": "our DFT code", "energy_above_hull_meV_per_atom": 24, "magnetic_order": "antiferromagnetic"}, "notes_on_the_results": {"notes": ["Within 1.5 eV of the Fermi level the density of states, per eV and atom and averaged over about 0.1 eV, is highest (2.16) at +1.15 eV. It stays above half of that from +0.58 to +1.43 eV. Within 1.5 eV of the Fermi level it is lowest (0.42) at +0.35 eV."]}, "run_times": {"this_property": ["Our DFT code, r²SCAN single point with density of states (8 atoms, 448 k-points, 2,700-point k-mesh for the density of states, spin-polarised): 29 s on 16 vCPUs (Intel Xeon)."]}}